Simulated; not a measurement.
{"formula": "Y4Te2SeS4", "space_group": "C2/m", "property": "Seebeck coefficient against doping and temperature", "of": {"carriers": "holes"}, "method": {"name": "Boltzmann equation at a constant relaxation time, on r²SCAN's bands with spin–orbit coupling and without rVV10", "program": "The DFT code and BoltzTraP2 26.3.1", "known_error": "In our only tests with gaps over 1 eV in r²SCAN, on three oxides and TiCoSb, whose gaps reach 2.2 eV, it fell short of all 14 measured coefficients, typically by a third."}, "notes": ["BoltzTraP2 interpolated the bands from 498 k-points that symmetry leaves distinct, and misses further points near the edges by about 1 meV.", "Each mass is that of one parabolic band with as many holes and the same conductivity or Seebeck coefficient.", "The values without an axis are for grains of all orientations side by side. In so low a symmetry the axes are the conductivity's principal ones, which are found anew at each doping and temperature.", "While one sign of carrier conducts, the coefficient depends on how the relaxation time changes with energy, and not on its length. The second set of values has scattering in proportion to the density of states, which in doped crystals missed measurements by more, nearly always falling short, and sometimes had the wrong sign.", "The highest power factor is sought among the dopings of 10¹⁷ to 10²¹ per cm³ that give the coefficient the carriers' own sign, and leave the Fermi level within 0.5 eV of the gap.", "Doping only moves the Fermi level in the static crystal's bands, which is crude at 10²¹ per cm³. Phonon drag and polarons are left out, and whether the crystal can be so doped or so heated isn't calculated.", "The remaining notes are on the crystal's structure and ground state.", "The gap in r²SCAN+rVV10 is typically 20 to 30% too narrow, by our tests."], "caution": "Some of these results are doubtful; see the notes after them.", "values": {"net_doping_per_cm3": [1e+18, 1e+19, 1e+20, 1e+21], "seebeck_coefficient_microvolt_per_K": {"300 K": [574, 379, 203, 85], "600 K": [696, 498, 302, 117], "900 K": [732, 539, 341, 143]}, "seebeck_coefficient_with_scattering_by_density_of_states_microvolt_per_K": {"300 K": [484, 288, 105, -37], "600 K": [608, 410, 214, 31], "900 K": [663, 470, 272, 79]}, "seebeck_coefficient_by_axis_microvolt_per_K": {"best conducting": {"300 K": [568, 372, 194, 72], "600 K": [686, 488, 293, 108], "900 K": [725, 527, 329, 130]}, "second": {"300 K": [582, 388, 223, 106], "600 K": [716, 518, 322, 132], "900 K": [745, 554, 356, 158]}, "third": {"300 K": [584, 388, 206, 87], "600 K": [697, 499, 304, 121], "900 K": [732, 546, 348, 155]}}, "conductivity_over_relaxation_time_1e18_per_ohm_m_s": {"300 K": [0.023, 0.23, 2.0, 10], "600 K": [0.0097, 0.096, 0.92, 6.4], "900 K": [0.0059, 0.058, 0.57, 4.5]}, "conductivity_over_relaxation_time_by_axis_1e18_per_ohm_m_s": {"best conducting": {"300 K": [0.041, 0.4, 3.4, 16], "600 K": [0.016, 0.16, 1.5, 9.9], "900 K": [0.0092, 0.091, 0.89, 6.7]}, "second": {"300 K": [0.015, 0.15, 1.3, 8.8], "600 K": [0.0075, 0.075, 0.72, 5.6], "900 K": [0.005, 0.049, 0.48, 4.0]}, "third": {"300 K": [0.013, 0.13, 1.1, 5.8], "600 K": [0.0056, 0.056, 0.53, 3.7], "900 K": [0.0035, 0.035, 0.34, 2.7]}}, "undoped_seebeck_coefficient_microvolt_per_K": {"900 K": -780}, "undoped_seebeck_coefficient_with_scattering_by_density_of_states_microvolt_per_K": {"900 K": -787}, "undoped_seebeck_coefficient_by_axis_microvolt_per_K": {"best conducting": {"900 K": -993}, "second": {"900 K": 563}, "third": {"900 K": 286}}, "undoped_conductivity_over_relaxation_time_1e18_per_ohm_m_s": {"900 K": 0.00082}, "undoped_conductivity_over_relaxation_time_by_axis_1e18_per_ohm_m_s": {"best conducting": {"900 K": 0.0021}, "second": {"900 K": 0.00023}, "third": {"900 K": 0.00013}}, "undoped_carriers_of_each_sign_per_cm3": {"900 K": 1.9e+16}, "fermi_level_below_the_valence_band_top_eV": {"300 K": [-0.11, -0.05, 0.02, 0.1], "600 K": [-0.31, -0.19, -0.07, 0.07], "900 K": [-0.53, -0.35, -0.17, 0.02]}, "conductivity_mass_in_electron_masses": {"300 K": [1.2, 1.2, 1.4, 2.8], "600 K": [2.9, 2.9, 3.1, 4.4], "900 K": [4.8, 4.8, 5.0, 6.3]}, "seebeck_mass_in_electron_masses": {"300 K": [1.9, 1.9, 2.1, 3.0], "600 K": [2.4, 2.4, 2.4, 2.2], "900 K": [2.2, 2.2, 2.2, 1.9]}, "highest_power_factor_over_relaxation_time_1e10_W_per_m_K2_s": {"300 K": 9.4, "600 K": 12, "900 K": 10}, "doping_at_that_power_factor_per_cm3": {"300 K": 4e+20, "600 K": 4e+20, "900 K": 5e+20}, "seebeck_coefficient_at_that_power_factor_microvolt_per_K": {"300 K": 134, "600 K": 190, "900 K": 200}, "gap_of_these_bands_eV": 1.61}, "structure": {"cell": {"a": 6.665, "b": 13.548, "c": 6.665, "beta": 104.45}, "sites": [["Y", "8j", 0.2492, 0.3429, 0.7493], ["Te", "4i", 0.3673, 0, 0.6321], ["Se", "2a", 0, 0, 0], ["S", "4g", 0, 0.2868, 0], ["S", "4h", 0, 0.2128, 0.5]], "relaxed_in": "r²SCAN+rVV10", "starting_structure": "a calculated one, made by putting other elements into a structure from the Materials Project or the Crystallography Open Database and relaxing it with the learned potential PET-OMat"}, "ground_state": {"method": "r²SCAN+rVV10", "program": "dft", "energy_above_hull_meV_per_atom": 11, "magnetic_order": "none"}, "notes_on_the_results": {"notes": ["The bands have a gap of 1.61 eV, against a gap of 1.68 eV without spin–orbit coupling.", "Within 0.3 eV of their top, the valence bands have maxima at a point near k = (0.42, 0.02, −0.45) (2 valleys), at the zone-boundary point k = (0, 1, 0.5) (one valley, 0.09 eV lower) and at the zone-boundary point k = (0.5, 0.5, 0) (one valley, 0.10 eV lower). Here k is in the reciprocal axes of the conventional cell. Valleys with a barrier of under 15 meV between them count as one.", "The undoped values hang on the gap, and the coefficient above all on the assumption that electrons and holes have the same relaxation time. At 900 K they hold only for a perfect crystal, since a real one's defects can outnumber so few carriers. At 900 K the coefficient can be tens of μV/K off, since the sums count no state over 18 kT from the Fermi level. At 300 and 600 K the gap is too wide for the sums to give them."]}, "run_times": {"this_property": ["r²SCAN single point, 2 runs (11 atoms): 9 s (36 k-points) and 19 s (135 k-points) on 4 vCPUs (AMD EPYC).", "r²SCAN single point with band energies, 2 runs (11 atoms, 36 k-points): 7 s (bands at 67 k-points) and 12 s (bands at 92 k-points) on 16 vCPUs (AMD EPYC).", "r²SCAN single point with band energies (11 atoms, 36 k-points, bands at 45 k-points): 26 s on 4 vCPUs (AMD EPYC).", "r²SCAN+SOC single point with band energies, 3 runs (11 atoms, 36 k-points): from 31 s (bands at 46 k-points) to 98 s (bands at 262 k-points) on 16 vCPUs, summing to 3.0 min.", "BoltzTraP2, band interpolation and Boltzmann transport (11 atoms, 8 bands, 498 irreducible k-points): 4 s on 4 vCPUs (Intel Xeon).", "BoltzTraP2, band interpolation and search for valleys (11 atoms, 8 bands, 498 irreducible k-points): 3 s on 4 vCPUs (Intel Xeon).", "Together these used 56 vCPU-minutes."]}}